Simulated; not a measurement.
{"formula": "EuRhTeO6", "space_group": "P-31c", "property": "magnetic ordering temperature, exchange couplings and magnons", "method": {"name": "r²SCAN+U (U = 5.4 eV on Eu) linear response, with a classical Monte Carlo", "program": "The DFT code and UppASD 6.0.2", "known_error": "Our tests had too few crystals with such spins to give its error."}, "notes": ["The spins are turned slightly, with all the electrons free to relax, and the energy is mapped on E = −Σ J e·e over pairs of unit vectors, so a positive J favours parallel spins.", "The response is on a k-mesh of 147 points, with 192 empty bands and a smearing of 0.05 eV.", "The Curie–Weiss temperature is much rougher than an ordering temperature, and can have the wrong sign where couplings compete.", "The values leave out spin–orbit coupling.", "The remaining notes are on the crystal's structure and ground state.", "r²SCAN can make the volume of a compound of divalent Eu 5% too small. It also binds trivalent Eu too weakly, by about 0.6 eV for each Eu atom beyond its usual error, in our test against measurement.", "r²SCAN can choose the wrong magnetic order in a metal."], "caution": "Some of these results are doubtful; see the notes after them.", "structure": {"cell": {"a": 5.205, "c": 10.087}, "sites": [["Eu", "2b", 0, 0, 0], ["Rh", "2c", "1/3", "2/3", 0.25], ["Te", "2d", "2/3", "1/3", 0.25], ["O", "12i", 0.0116, 0.3696, 0.6429]], "relaxed_in": "r²SCAN", "starting_structure": "a guess, made by putting other elements into another crystal's structure, and relaxing or resizing it with learned potentials"}, "values": {"curie_temperature_K": null}, "ground_state": {"method": "r²SCAN", "program": "dft", "energy_above_hull_meV_per_atom": 0, "magnetic_order": "ferromagnetic"}, "notes_on_the_results": {"notes": ["None of the figures below is given as a value, since its Eu has the moment of the trivalent ion, whose real orbital moment cancels its spin, so that the real crystal may lack the model's spins on Eu.", "In this calculation it is an insulator, with a gap of 0.40 eV. That is judged on a k-mesh, between whose points so narrow a gap may close. Its spins are Eu 6.00 μB, with what they induce around them.", "The chief couplings in meV, each with the first atom's number of such neighbours: Eu–Eu +0.10 (2 at 5.04 Å), +0.06 (2 at 5.21 Å), +0.01 (4 at 5.21 Å), −0.05 (2 at 7.25 Å), +0.01 (10 at 7.25 Å).", "All of one atom's couplings add up to: Eu +0.35 meV. The model fades them out between 7 and 14 Å, and each sum is of the faded ones, though the chief couplings are given whole. Pairs that the crystal's symmetry relates have different couplings in this order, which no Heisenberg model on a rigid lattice would give. One cause may be that the order strains the cell, so that the pairs' lengths differ from those listed by up to 0.02 Å. The couplings are therefore averaged for all but the magnons, and then add up to: Eu +0.35 meV.", "In the model this order is stable against every small turn, so no spiral, canting or other order lies lower.", "In a classical Monte Carlo (UppASD) it orders at 0.92 K, against 1.3 K in mean field. The Curie–Weiss temperature is +1.3 K for these classical spins, and would be (S + 1)/S times that for quantum spins S with the same magnons.", "Magnons, by UppASD's linear spin-wave theory without anisotropy: their band is 0.25 meV wide, and the stiffness D of ħω = Dq² is 0.34 meV Å², the geometric mean of three principal values that run from 0.16 to 1.1. That is an exchange stiffness A of 0.01 pJ/m.", "In our tests this response put near neighbours' couplings up to about 4 meV too far in favour of the order that it started from. With couplings as weak as these, that can decide whether the order is stable, and raise its temperature and its magnons' energies and speeds.", "The remaining notes are on the crystal's structure and ground state.", "Its Eu has a moment of about 6 μB, which marks it as trivalent, or nearly so. The real trivalent ion has no moment in its ground state, since its orbital moment, which is left out here, cancels its spin. r²SCAN also puts its one empty majority-spin 4f level at or just above the Fermi level, which closes any real gap or makes it far too narrow.", "A distortion to a lower symmetry strains the crystal by up to 0.4%, which is averaged out in the structure that is given.", "r²SCAN puts europium's filled 4f states too high, which often closes a gap, and then makes its magnetic order unreliable. In that functional the crystal's electrons nearly fill whole bands, so the real one may well be a semiconductor."]}, "run_times": {"this_property": ["r²SCAN+U single point (18 atoms, 60 k-points, spin-polarised, light settings): 38 s on 4 vCPUs (Intel Xeon).", "r²SCAN+U single point with exchange couplings (18 atoms, 147 k-points, spin-polarised): 13 min on 16 vCPUs (Intel Xeon).", "UppASD, classical Heisenberg Monte Carlo temperature scan with the model's ground state and spin waves (2 spins and 94 couplings per cell, supercells of some thousands of spins): 27 s on 16 vCPUs (AMD EPYC).", "Together these used 3.7 vCPU-hours."]}}